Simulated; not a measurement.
{"formula": "Ba6AgN", "space_group": "R-3", "property": "electric field gradients and quadrupole couplings", "method": {"name": "r²SCAN", "program": "dft", "known_error": "These runs use the DFT code's usual PAW data, as the ground state did."}, "notes": ["The gradients are for atoms at rest. Vzz is the tensor's principal value of largest size. A coupling is the size of eQVzz/h, for the isotope's tabulated quadrupole moment Q (Stone, IAEA, INDC(NDS)-0833, 2021).", "The gradients are those of the magnetic state, whose order, uneven filling of the orbitals or slight distortion can give a site a gradient or an asymmetry that the structure's symmetry forbids. Where it makes a site's atoms differ, the largest is given. An NQR line leaves out the hyperfine field of that order, which would split it.", "The remaining notes are on the crystal's structure and ground state.", "r²SCAN can give a metal moments that are too large, or that the real one lacks, and can choose the wrong order."], "caution": "Some of these results are doubtful; see the notes after them.", "structure": {"cell": {"a": 7.73, "c": 21.869}, "sites": [["Ba", "18f", 0.004, 0.2952, 0.4248], ["Ag", "3a", 0, 0, 0], ["N", "3b", 0, 0, 0.5]], "relaxed_in": "r²SCAN", "starting_structure": "a calculated one from the Alexandria database"}, "values": {"sites": {"Ba": {"Vzz_1e21_V_per_m2": -16.6, "asymmetry": 0.17, "isotope": "137Ba", "quadrupole_coupling_size_MHz": 94.9, "highest_NQR_line_MHz": 47.7}, "Ag": {"Vzz_1e21_V_per_m2": 0.61, "asymmetry": 0.0}, "N": {"Vzz_1e21_V_per_m2": 0.0}}}, "ground_state": {"method": "r²SCAN", "program": "dft", "energy_above_hull_meV_per_atom": null, "magnetic_order": "ferromagnetic", "kind_of_order_is_decided_in_this_method": false}, "notes_on_the_results": {"notes": ["At N, Vzz is under 0.005 in size, and is counted as zero.", "At Ba and Ag, a coarser mesh of k-points may change the gradient by up to a quarter, or by 0.04 × 10²¹ V/m² where it is small.", "The remaining notes are on the crystal's structure and ground state.", "The magnetic order is undecided, since no order with opposed spins was tried.", "We don't give the energy above the hull, which is in doubt."]}, "run_times": {"this_property": ["r²SCAN single point with electric field gradients (8 atoms, 11×11×11 k-mesh, spin-polarised): 2.1 min on 16 vCPUs (Intel Xeon).", "r²SCAN single point with electric field gradients on a coarser k-mesh as a check (8 atoms, 648 k-points, spin-polarised): 61 s on 16 vCPUs (Intel Xeon).", "Together these used 50 vCPU-minutes."]}}